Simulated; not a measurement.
{"formula": "(VO)2(C2O4)(OH)2·2H2O", "space_group": "P-1", "property": "magnetic ground state among collinear orders", "method": {"name": "r²SCAN+U+rVV10 (U = 1 eV on V)", "program": "dft", "known_error": "On oxides and halides with a U in our tests, it told rightly whether a magnet has a net moment or is an antiferromagnet in 158 of 184, missed measured ordered moments by 0.3 μB on average, and gave an order to 10 of 11 that really have none. Its competing phases and elements may have used one too. Put on one zero, their energies agreed within 0.13 meV per atom in nine of ten, but about one magnetic run in fifty ended in another state."}, "notes": ["The formula unit of a net moment is VH₃CO₅.", "The moments are spins alone, and a site's is that within a sphere whose radius is about 0.4 of its atom's shortest bond.", "A label such as O3 counts that element's sites, in the structure's order.", "A U can give moments to a compound with one d electron that really has none, as it does the metal SrVO₃, and VO₂, whose ions really pair."], "caution": "Some of these results are doubtful; see the notes after them.", "structure": {"cell": {"a": 5.114, "b": 5.582, "c": 7.134, "alpha": 76.1, "beta": 69.3, "gamma": 76.23}, "sites": [["V", "2i", 0.0584, 0.2089, 0.3122], ["H", "2i", 0.1666, 0.6378, 0.2936], ["H", "2i", 0.2351, 0.125, 0.6317], ["H", "2i", 0.4642, 0.4544, 0.2744], ["C", "2i", 0.4034, 0.0557, 0.9343], ["O", "2i", 0.064, 0.1283, 0.5972], ["O", "2i", 0.1649, 0.1743, 0.017], ["O", "2i", 0.241, 0.6101, 0.6668], ["O", "2i", 0.2898, 0.4902, 0.2343], ["O", "2i", 0.5024, 0.0187, 0.7537]], "relaxed_in": "r²SCAN+U+rVV10 (U = 1 eV on V)", "starting_structure": "a calculated one from the Materials Cloud three-dimensional crystals database, as copied in the data set Massive Atomic Diversity"}, "values": {"magnetic_order": "antiferromagnetic", "kind_of_order_is_decided_in_this_method": false, "net_moment_μB_per_formula_unit": 0.0, "site_moments_μB": {"V": [0.72, -0.72], "O3": [0.12, -0.12]}, "list_of_orders": [{"order": "the ground state's order (spins opposed in none of the V–V pairs at 3.08 Å, none at 4.50 Å, all at 4.98 Å and none at 5.11 Å)", "energy_meV_per_magnetic_atom": -0.5}, {"order": "spins opposed in none of the V–V pairs at 3.08 Å, none at 4.50 Å, none at 4.98 Å and all at 5.11 Å", "energy_meV_per_magnetic_atom": -0.3}, {"order": "spins opposed in none of the V–V pairs at 3.08 Å, all at 4.50 Å, none at 4.98 Å and none at 5.11 Å", "energy_meV_per_magnetic_atom": 0.0}, {"order": "parallel spins", "energy_meV_per_magnetic_atom": 0}, {"order": "spins opposed in all of the V–V pairs at 3.08 Å, all at 4.50 Å, all at 4.98 Å and none at 5.11 Å", "energy_meV_per_magnetic_atom": 2.4}]}, "ground_state": {"method": "r²SCAN+U+rVV10", "program": "dft", "energy_above_hull_meV_per_atom": 37}, "notes_on_the_results": {"notes": ["By their coarse meshes of k-points, the list's energies can be several meV off.", "The magnetic order is undecided, since the lowest states are too close to rank with confidence. One of them has a net moment of 1.0 μB per formula unit, and the values are for another. Spins are parallel out to 4.50 Å, and opposed in all of the V–V pairs at 4.98 Å and in none at 5.11 Å. The spins form (001) layers 2.5 to 4.1 Å apart, two up and two down.", "This is the lowest state found from 18 collinear starts. The list's distances and energies, per V, are from rougher runs with fewer k-points, on the structure relaxed from parallel spins. With the full k-points, and relaxed only where that promised a gain, this state lies 0.5 meV per V below parallel spins. Relaxing this order promised next to no gain, so its structure is the one to which the parallel start relaxed. The gap depends on the order: in r²SCAN+U+rVV10 and on the same k-points, another state, with a net moment of 1.0 μB per formula unit, has a gap that is 0.11 eV narrower. The list leaves out further states, from +0.2 up.", "The electrons with a U may settle in several states, and this is the lowest that a search found in this cell."]}}